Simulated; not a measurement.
{"formula": "SrCeS2F", "space_group": "P4/nmm", "property": "band gap", "method": {"name": "HSE06, without phonons or spin–orbit coupling", "program": "dft", "known_error": "We have no test on such magnets, and in our tests on 44 magnetic insulators of 3d metals HSE06 missed the measured gap by 0.7 eV on average."}, "notes": ["The remaining notes are on the crystal's structure and ground state.", "r²SCAN leaves the 4f electron of trivalent Ce at the Fermi level, which can make an insulator a metal. A partly filled 4f shell has several states in r²SCAN, and a calculation can end in one that is up to 0.1 eV per atom above the lowest.", "r²SCAN can give a metal moments that are too large, or that the real one lacks, and can choose the wrong order."], "caution": "Some of these results are doubtful; see the notes after them.", "structure": {"origin_choice": 2, "cell": {"a": 4.091, "c": 14.081}, "sites": [["Sr", "2c", 0.25, 0.25, 0.0997], ["Ce", "2c", 0.25, 0.25, 0.6237], ["S", "2c", 0.25, 0.25, 0.4068], ["S", "2c", 0.25, 0.25, 0.8065], ["F", "2a", 0.75, 0.25, 0]], "relaxed_in": "r²SCAN", "starting_structure": "a calculated one from the Alexandria database"}, "values": {"band_gap_eV": 1.12, "gap_type": "direct", "valence_top_at": "Γ", "conduction_bottom_at": "Γ", "least_direct_gap_eV": 1.12}, "ground_state": {"method": "r²SCAN", "program": "dft", "energy_above_hull_meV_per_atom": 91, "band_gap_eV": 0.0, "magnetic_order": "antiferromagnetic", "kind_of_order_is_decided_in_this_method": false}, "notes_on_the_results": {"notes": ["HSE06's state is the lower of two that were found with the d or f orbitals filled differently, by 195 meV per atom.", "The structure was relaxed as a metal's, since r²SCAN leaves it no gap.", "The remaining notes are on the crystal's structure and ground state.", "The magnetic order is undecided, since the lowest states are too close to rank with confidence."]}, "run_times": {"this_property": ["HSE06 single point with band energies (10 atoms, 98 k-points, bands at 5 k-points, spin-polarised): 2.9 min on 16 vCPUs (AMD EPYC).", "HSE06 single point with band energies (10 atoms, 98 k-points, bands at 5 k-points, spin-polarised): 1.9 min on 32 vCPUs (AMD EPYC).", "PBEsol+U single point, 6 runs (10 atoms, 16 k-points, spin-polarised): 11 to 24 s each on 4 vCPUs (AMD EPYC), summing to 1.9 min.", "PBEsol+U search for the lowest filling of the orbitals (10 atoms, 16 k-points, spin-polarised, light settings): 16 s on 4 vCPUs (AMD EPYC).", "Together these used 1.9 vCPU-hours."]}}